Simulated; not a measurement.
{"formula": "Fe4Ga", "space_group": "I4/m", "property": "orbital make-up of the electronic states", "method": {"name": "r²SCAN, with Löwdin's projections of the states", "program": "our DFT code", "known_error": "In our tests on 61 crystals, our DFT code and VASP agreed within 0.05 eV on a centre and 1 point on a share nine times in ten, but another choice of orbitals often changes a share by 10 to 60% of itself, and typically moves a centre by 0.1 eV, or by 0.3 for an early metal's d and 0.7 for a metal's p."}, "notes": ["Our DFT code projects the states on free atoms' orbitals, made orthogonal by Löwdin's method, and our own script averages over energy, so counts and shares are approximate.", "A shell's centre is the mean energy of the middle 80% of its filled states, over all its element's atoms, and its marks are the means around their 10% and 90% points. Its count includes its share of the bonds, so a formally empty shell has one too.", "Energies are from the Fermi level, and states are counted down to −12 eV, or −17 for Ga 4s and Ga 4p. A shell may have gaps between its marks, so its centre is a mean and needn't be a level. Weight in a distant band can pull a mark far out, and the centre too.", "Densities of states are of both spins, and are converged to about 5%, except beside narrow peaks and in dips. Those at the Fermi level are averaged over about 0.1 eV, so beside a steep edge they take in its tail.", "The rest of the states lies in shells that aren't named, such as most elements' outer s, or in no orbital, as between the atoms. Most metals' empty p shells aren't projected on, so their neighbours' counts and shares take in part of that weight.", "The remaining notes are on the crystal's structure and ground state.", "r²SCAN puts the magnetic metals Cr, Fe and Co too low in energy beside many of their compounds, so one that has been made can seem unstable, most of all where that element is among its competing phases.", "r²SCAN can give a metal moments that are too large, or that the real one lacks, and can choose the wrong order."], "caution": "The crystal's structure or ground state is in some doubt; see the notes after the results.", "values": {"filled_shells": {"Fe 3d": {"electrons_per_atom": 6.8, "centre_eV": -2.63, "lower_mark_eV": -4.6, "upper_mark_eV": -0.8}, "Ga 4s": {"electrons_per_atom": 1.3, "centre_eV": -7.78, "lower_mark_eV": -9.6, "upper_mark_eV": -3.2}, "Ga 4p": {"electrons_per_atom": 2.9, "centre_eV": -3.96, "lower_mark_eV": -6.4, "upper_mark_eV": -1.2}}, "states_at_the_fermi_level_per_eV_per_atom": 0.62, "mean_states_per_eV_per_atom_in_ranges_from_the_fermi_level": {"−1.5 to 0 eV": 0.92, "−0.3 to 0 eV": 0.61, "0 to 0.3 eV": 0.57, "0 to 1.5 eV": 0.65}, "shares_at_the_fermi_level_percent": {"Fe 3d": 79, "Ga 4p": 8, "Ga 4s": 2, "the rest": 11}, "states_at_the_fermi_level_per_eV_per_atom_of_its_element": {"Fe 3d": 0.61, "Ga 4s": 0.058, "Ga 4p": 0.26}}, "structure": {"cell": {"a": 5.58, "c": 3.917}, "sites": [["Fe", "8h", 0.2018, 0.4008, 0], ["Ga", "2a", 0, 0, 0]], "relaxed_in": "r²SCAN", "starting_structure": "a calculated one from the Alexandria database"}, "ground_state": {"method": "r²SCAN", "program": "our DFT code", "energy_above_hull_meV_per_atom": 69, "magnetic_order": "ferromagnetic"}, "notes_on_the_results": {"notes": ["Within 1.5 eV of the Fermi level the density of states, per eV and atom and averaged over about 0.1 eV, is highest (1.55) at −1.45 eV. Within 1.5 eV of the Fermi level it is lowest (0.38) at +0.30 eV.", "The remaining notes are on the crystal's structure and ground state.", "Learned potentials relaxed some other structures of this formula and put them higher, and DFT didn't calculate them, so one may still be lower."]}, "run_times": {"this_property": ["Our DFT code, r²SCAN single point with density of states (5 atoms, 11×11×11 k-mesh, 20×20×20 k-mesh for the density of states, spin-polarised): 35 s on 16 vCPUs (AMD EPYC)."]}}